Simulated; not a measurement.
{"formula": "MnCr2S4", "space_group": "Fd-3m", "property": "relaxed structure and ground state", "method": {"name": "PBE0", "program": "dft", "in_general": "The crystal is relaxed with density functional theory in a plane-wave PAW code, using PBE0, a hybrid functional with a quarter of exact exchange, with spin. DFT starts from a learned potential's guess (PET-MAD or PET-OMat) where that lies near the starting structure, and from the starting structure too where the guess goes far. A few collinear magnetic orders are tried wherever a moment survives, and the relaxation keeps the starting symmetry unless such an order lowers it. All this is at 0 K, for perfectly ordered crystals, without zero-point energy, spin–orbit coupling, a Hubbard U or long-range dispersion forces. Here r²SCAN relaxes each crystal first and searches its magnetic orders. PBE0 then relaxes it again on a coarser k-mesh, and its energy is corrected to the usual mesh by the change that r²SCAN shows between the two. In HSE06, where we tested it, that leaves an error of about 2 meV per atom in an insulator, and up to 20 in a metal. Where both functionals give a crystal no moments and a gap of over 0.15 eV, and r²SCAN shows that the coarser mesh displaces its structure, that is corrected in the same way."}, "caution": "Some of these results are doubtful; see the notes after them.", "structure": {"origin_choice": 2, "cell": {"a": 10.149}, "sites": [["Mn", "8a", 0.125, 0.125, 0.125], ["Cr", "16d", 0.5, 0.5, 0.5], ["S", "32e", 0.2621, 0.2621, 0.2621]], "relaxed_in": "PBE0", "starting_structure": "a measured one from the Crystallography Open Database", "before_relaxation": {"space_group": "Fd-3m", "origin_choice": 2, "cell": {"a": 10.11}, "sites": [["Mn", "8a", 0.125, 0.125, 0.125], ["Cr", "16d", 0.5, 0.5, 0.5], ["S", "32e", 0.2613, 0.2613, 0.2613]]}}, "values": {"volume_Å3_per_atom": 18.66, "density_g_per_cm3": 3.65, "formation_energy_eV_per_atom": -1.145, "band_gap_eV": 2.64, "least_direct_gap_eV": 3.23, "magnetic_order": "ferromagnetic", "net_spin_moment_μB_per_formula_unit": 11.0, "largest_atomic_spin_moment_μB": 4.3}, "measured": ["Measured at an unlisted temperature: a = 10.110 Å (Raccah et al., Journal of Applied Physics, 1966; COD 9012044). The relaxed volume is 1.2% larger. In the measured cell, the relaxed fractional coordinates put every atom within 0.02 Å of its measured place."], "notes_on_the_results": {"notes": ["Relaxed MnCr₂S₄: space group Fd-3m, 14 atoms in the primitive cell, 18.66 Å³ per atom, 3.65 g/cm³", "Neighbours: Mn has 4 S at 2.41 Å [MnS₄ tetrahedron]. Cr has 6 S at 2.42 Å [CrS₆ octahedron, angles 84 to 96°]. S has 1 Mn at 2.41 Å and 3 Cr at 2.42 Å. The shortest Cr–Cr distance is 3.59 Å.", "Formation energy: −1.145 eV per atom, from antiferromagnetic δ-Mn (space group Im-3m, not its usual form), antiferromagnetic bcc Cr (space group Im-3m) and orthorhombic S₈ (space group Fddd).", "Magnetism: ferromagnetic, with a net moment of 11.00 μB per formula unit (μ₀M = 0.981 T). The moments within atomic spheres, whose radii are about 0.4 of each atom's shortest bond and so grow with it, are Mn 4.30, Cr 2.92, S −0.08 μB. r²SCAN searched the magnetic orders from eight collinear starts, and its best with opposed spins was then relaxed in PBE0 too. In PBE0 that lies 4.7 meV per Mn or Cr atom above parallel spins. r²SCAN favours opposed spins, so an order that wasn't run in PBE0 may lie lower than either. So that difference isn't given as the energy between orders. In r²SCAN itself, the best order with opposed spins lies 5.0 meV per Mn or Cr atom below parallel spins.", "r²SCAN had relaxed the crystal to 18.42 Å³ per atom.", "In our tests HSE06 gave gaps of over 1 eV to several magnetic chalcogenides of V to Ni that may really be metals. So this one's gap may be false too, and its energy and structure are less sure than usual.", "Band gap (PBE0): 2.64 eV, indirect, from Γ to X. Both edges belong to the majority spin. The least direct gap within one spin is 3.23 eV, at a point near k = (0.78, 0, 0). On this structure r²SCAN's gap is 1.21 eV, and its least direct gap within one spin is 1.56 eV. Here k is in the reciprocal axes of the conventional cell."], "on_the_method": {"caveats": ["In our tests HSE06 gave gaps of over 1 eV to several magnetic chalcogenides of V to Ni that may really be metals. So this one's gap may be false too, and its energy and structure are less sure than usual."]}}, "run_times": {"this_calculation": ["r²SCAN single point, 15 runs (14 atoms, spin-polarised): from 4 s (3×3×3 k-mesh, light settings) to 19 s (6×6×6 k-mesh) on 4 vCPUs (AMD EPYC), summing to 2.0 min.", "r²SCAN relaxation (14 atoms, 4×4×4 k-mesh, spin-polarised, 5 steps): 11 s on 4 vCPUs (AMD EPYC).", "r²SCAN relaxation (14 atoms, 4×4×4 k-mesh, spin-polarised, 4 steps): 12 s on 16 vCPUs (AMD EPYC).", "PBE0 single point, 2 runs (14 atoms, 3×3×3 k-mesh, spin-polarised): 33 to 55 s each on 16 vCPUs.", "PBEsol+U single point, 2 runs (14 atoms, 2×2×2 k-mesh, spin-polarised): 4 s each on 4 vCPUs (AMD EPYC).", "PBE0 single point, 2 runs (14 atoms, 3×3×3 k-mesh, spin-polarised): 37 to 64 s each on 16 vCPUs (AMD EPYC).", "PBE0 relaxation, 2 runs (14 atoms, 3×3×3 k-mesh, spin-polarised, 5 steps): 63 to 95 s each on 16 vCPUs.", "r²SCAN single point with band energies (14 atoms, 6×6×6 k-mesh, bands at 20 k-points, spin-polarised): 6 s on 16 vCPUs (AMD EPYC).", "r²SCAN single point with band energies (14 atoms, 6×6×6 k-mesh, bands at 8 k-points, spin-polarised): 12 s on 4 vCPUs (AMD EPYC).", "PBE0 single point with band energies (14 atoms, 3×3×3 k-mesh, bands at 3 k-points, spin-polarised): 51 s on 16 vCPUs (Intel Xeon).", "Together these used 2.0 vCPU-hours."]}}